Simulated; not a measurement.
{"formula": "La4RuPd2", "space_group": "C2/m", "property": "optical response and colour of a metal", "method": {"name": "r²SCAN", "program": "dft", "known_error": "In our tests on 21 metals, its reflectance near 633 nm missed the measured one by 4 percentage points in the median, but by 19 to 28 in copper, TiN and AuAl₂, and in an earlier test by 38 in VN."}, "notes": ["The spectrum is that of independent particles, without local fields or spin–orbit coupling. The free electrons' damping isn't calculated, but taken as 0.1 eV. The transitions between bands are smeared by 0.1 eV, and their lifetimes, which would smooth peaks and dips, are left out.", "A reflectance is a flat surface's at normal incidence, and the colour is that of its mirror reflection in daylight. They and ε are means over polarisations. The film is free-standing and has that mean ε, and the sunlight is AM1.5G. The sphere is far smaller than the wavelength, and a value for a range is a mean over photon energy. The dip is the lowest clear local minimum from 390 to 750 nm, and its place is only rough.", "r²SCAN misplaces the f levels of La, so the transitions from or to them are unreliable.", "The lowest plasmon is taken as the first energy at which ε₁ rises through zero with an ε₂ under 2, or under 5 if that zero is sharp. The strongest peak of energy loss can lie far higher. Over 8 eV ε₁ often grazes zero, so the plasmon can be many eV wide, and another zero could have counted. Its energy hasn't been tested against measurement."], "values": {"unscreened_plasma_energy_of_free_electrons_eV": 3.03, "least_unscreened_plasma_energy_over_polarisations_eV": 2.79, "polarisation_of_plasmon_and_onset": "in the direction in which the crystal conducts best", "lowest_plasmon_eV": 10.26, "interband_onset_eV": null, "reflectance_percent": {"450 nm": 49, "550 nm": 51, "633 nm": 55, "650 nm": 55}, "permittivity_at_633_nm": {"ε1": -1.9, "ε2": 20}, "dip_in_reflectance": {"wavelength_nm": 430, "reflectance_percent": 48}, "interband_ε2": {"0.5 eV": 65, "0.75 eV": 42, "1 eV": 31, "1.25 eV": 28, "1.5 eV": 23, "2 eV": 19, "3 eV": 15, "5 eV": 6.7}, "plasmonic_quality_−ε1/ε2_at_633_nm": 0.1, "colour_CIELAB": {"L*": 77, "a*": 2, "b*": 3, "C*": 4}, "sunlight_absorbed_by_an_opaque_piece_percent": 43, "daylight_through_a_10_nm_film_percent": 27, "width_of_hyperbolic_range_eV": 0.0, "absorption_of_a_small_sphere_in_water_um2_per_um3": {"400 to 700 nm": 16, "700 to 1350 nm": 5.5}, "mean_interband_ε2_from_800_to_2500_nm": 36}, "structure": {"cell": {"a": 13.731, "b": 4.068, "c": 8.754, "beta": 126.1}, "sites": [["La", "4i", 0.0689, 0, 0.3669], ["La", "4i", 0.3277, 0, 0.9125], ["Ru", "2a", 0, 0, 0], ["Pd", "4i", 0.3824, 0, 0.3161]], "relaxed_in": "r²SCAN", "starting_structure": "a calculated one from the Alexandria database"}, "ground_state": {"method": "r²SCAN", "program": "dft", "energy_above_hull_meV_per_atom": 31, "magnetic_order": "none"}, "notes_on_the_results": {"notes": ["The free electrons' plasma energy is 3.03 eV (3.3 at 46° from a, 3.0 along b and 2.8 at 10° from c). The plasmon is given for light polarised in the direction in which the crystal conducts best. With the transitions between bands, the lowest plasmon lies at 10.26 eV, where that polarisation's ε₁ rises through zero and ε₂, with the free electrons' part, is 0.65.", "For light polarised in the direction in which the crystal conducts best, the ε₂ of the transitions between bands is already over 1 at 0.3 eV, the lowest energy that is looked at, so no onset is given. A clear window, in which it stays under 1 just above the plasmon, is looked for only where the plasmon lies under 5 eV.", "At 633 nm, by axis, ε is −4.3 + 22i along b, −3.1 + 20i at 55° from a and 1.7 + 17i at 19° from c. Depending on the polarisation, the reflectance runs from 49 to 59%, a contrast of 10 points.", "The absorption of a small sphere of it in water has no strong, clear peak between 0.5 and 5 eV, but rises to 79 μm² per μm³ by 5 eV. The sphere's plasmon needs ε₁ near −3.5 and a small ε₂.", "From 0.82 eV to 3.11 eV, ε₁ is negative for one polarisation and positive for another, and that is the widest of several such stretches. But to count as hyperbolic it has to be larger in size than ε₂ in both, and no such range is 0.05 eV wide. Within that stretch it comes nearest at 1.16 eV, where ε is −8.2 + 31i at 16° from a and 7.3 + 30i along b."]}, "run_times": {"this_property": ["r²SCAN single point with independent-particle optics (7 atoms, 375 k-points, 167 bands, k·p interpolation between the k-points): 2.6 min on 4 vCPUs (AMD EPYC)."]}}